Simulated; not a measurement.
{"formula": "AuF2", "space_group": "Immm", "property": "band gap and magnetic moments under pressure", "method": {"name": "r²SCAN+rVV10, from cells of slightly less and more volume with the shape and atoms relaxed, at 0 K", "program": "dft", "known_error": "In our tests of r²SCAN on nine mostly stiff crystals without moments, the gap's dE/d ln V was on average 1.0 eV from the measured one and its dE/dP 7 meV per GPa, though a soft crystal's error per GPa can be many times that, and those tests say nothing of a magnet's slopes."}, "notes": ["Its molecules, chains or layers are only weakly bound to one another, so the modulus, and any slope per GPa, is rough.", "The slopes leave out spin–orbit coupling, which can change them.", "The remaining notes are on the crystal's structure and ground state.", "Without a U, the gap in r²SCAN+rVV10 of a compound with moments on an open d shell can be several times too narrow.", "With spin–orbit coupling a gap in r²SCAN+rVV10 is usually too narrow, so it needn't be nearer the real one than the gap without.", "r²SCAN+rVV10 can choose the wrong magnetic order, or give one to a crystal that really has none."], "caution": "Some of these results are doubtful; see the notes after them.", "values": {"gap_slope_with_pressure_meV_per_GPa": 3.7, "gap_slope_with_log_volume_eV": -0.12, "least_direct_gap_slope_with_log_volume_eV": -0.08, "log_moment_slope_with_log_volume": -0.19, "hydrostatic_bulk_modulus_GPa": 31.2}, "structure": {"cell": {"a": 3.409, "b": 4.832, "c": 5.628}, "sites": [["Au", "2a", 0, 0, 0], ["F", "4j", 0.5, 0, 0.2225]], "relaxed_in": "r²SCAN+rVV10", "starting_structure": "a calculated one from the Open Quantum Materials Database"}, "ground_state": {"method": "r²SCAN+rVV10", "program": "dft", "energy_above_hull_meV_per_atom": 119, "band_gap_eV": 1.06, "band_gap_with_spin_orbit_eV": 0.93, "magnetic_order": "antiferromagnetic"}, "notes_on_the_results": {"notes": ["With 2% less and more volume (steps of 0.02 in ln V), and the shape and atoms relaxed, in the same magnetic order, the pressure changes by +0.69 and −0.56 GPa, which is a bulk modulus of 31.2 GPa. Each 1% of volume changes a by 0.03%, b by 0.28% and c by 0.68%.", "The r²SCAN+rVV10 gap changes by +2 meV when squeezed and by −3 meV when stretched, so dE/d ln V is −0.12 eV and dE/dP is 3.7 meV per GPa.", "The least direct gap changes by +1 meV when squeezed and by −2 meV when stretched, so its dE/d ln V is −0.08 eV and its dE/dP is 2.6 meV per GPa.", "The integral of the spin density's size, which is 0.26 μB per atom, changes by +0.34% when squeezed and by −0.42% when stretched, so d ln m/d ln V is −0.19.", "A slope of under 1 eV in the volume is within the method's error, so even its sign is unsure.", "The remaining notes are on the crystal's structure and ground state.", "The crystal's relaxation began in space group C2/m with 3 atoms in the primitive cell, and ended within 0.03 Å of the higher symmetry of space group Immm.", "Another structure of this formula, one built by analogy with a form of AgF₂, in space group Cmce, lies 48 meV per atom below the crystal.", "In its magnetic order, a distortion strains the crystal by up to 0.3%, which is averaged out in the structure that is given."]}, "run_times": {"this_property": ["r²SCAN+rVV10 relaxation in a fixed cell, 11 runs (6 atoms, 486 k-points, spin-polarised): from 12 s (2 steps) to 19 s (3 steps) on 16 vCPUs (AMD EPYC), summing to 2.9 min.", "r²SCAN+rVV10 single point with band energies, 3 runs (6 atoms, 486 k-points, bands at 181 k-points, spin-polarised): 10 to 14 s each on 16 vCPUs (AMD EPYC), summing to 36 s.", "Together these used 55 vCPU-minutes."]}}